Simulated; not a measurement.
{"formula": "YIr3Ga2", "space_group": "P6/mmm", "property": "surface energy and work function", "of": {"face": "(0 0 0 1)", "termination": "half a plane of YGa2, with 3 Ir at 1.93 Å beneath it as cut"}, "method": {"name": "r²SCAN on a slab", "program": "dft"}, "notes": ["The cut leaves half of one plane on each side, and a face that ends in a whole plane can have very different values.", "The cut breaks 22.6 Ir–Ga (2.50 Å), 22.6 Y–Ir (3.37 Å), 7.5 Y–Ga (3.20 Å) and 3.8 Y–Y (3.85 Å) bonds per nm², for the two new faces together.", "The slab is bare and stoichiometric. A learned potential (PET-OMat) chose its cut and starting positions, from which r²SCAN relaxed it, with its middle held.", "The values leave out spin–orbit coupling."], "caution": "Some of these results are doubtful; see the notes after them.", "structure": {"cell": {"a": 5.535, "c": 3.852}, "sites": [["Y", "1a", 0, 0, 0], ["Ir", "3g", 0.5, 0, 0.5], ["Ga", "2c", "1/3", "2/3", 0]], "relaxed_in": "r²SCAN", "starting_structure": "a calculated one from the Alexandria database", "slab": {"atoms": 48, "thickness_A": 15.4, "surface_cell": {"a": 5.54, "b": 9.59, "gamma": 90.0}}}, "values": {"surface_energy_J_per_m2": null, "work_function_eV": null}, "ground_state": {"method": "r²SCAN", "program": "dft", "energy_above_hull_meV_per_atom": 17, "magnetic_order": "none"}, "notes_on_the_results": {"notes": ["More than 3.5 Å below the face, neighbouring atoms move 0.6 Å against each other as the slab relaxes, so it may no longer be a piece of this crystal. So its figures are unreliable, and none is given as a value."], "on_the_method": {"known_error": "None applies, since it gives no value."}}, "run_times": {"this_property": ["The learned potential PET-OMat, first guess at the structure, which DFT may not use (6 atoms): 10 s on 4 vCPUs (AMD EPYC).", "The learned potential PET-OMat, screening and relaxations of candidate slabs, 3 runs (at most 112 atoms): from 48 s (1 face) to 5.0 min (11 faces) on 16 vCPUs, summing to 6.6 min.", "r²SCAN relaxation in a fixed cell, 6 runs (cell with vacuum): from 11 s (24 atoms, 49 k-points, 4 steps) to 4.3 min (60 atoms, 16 k-points, 8 steps) on 16 vCPUs, summing to 8.2 min.", "r²SCAN single point, 9 runs: from 32 s (24 atoms, 100 k-points, cell with vacuum) to 3.1 min (48 atoms, 60 k-points, cell with vacuum) on 16 vCPUs, summing to 11 min.", "r²SCAN single point, 3 runs (6 atoms): from 21 s (1,700 k-points) to 88 s (2,349 k-points) on 4 vCPUs (Intel Xeon), summing to 3.1 min.", "Together these used 7.0 vCPU-hours.", "These runs were for 6 cuts of its faces together."]}}